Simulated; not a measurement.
{"formula": "CaSe2O5", "space_group": "Pbcn", "property": "refractive index and optical absorption", "method": {"name": "r²SCAN by independent particles, moved to HSE06's gap, without excitons, local fields, phonons or spin–orbit coupling", "program": "dft", "known_error": "In our tests on 54 crystals with direct gaps over 1.2 eV, it missed the refractive index measured below the gap by 3% on average, while Abbe numbers were about a quarter too high, and absorption near the edge was often only half the measured."}, "notes": ["Local fields, which are strong in a molecule or a molecular ion, would lower the index most along its bonds, and can halve the birefringence.", "The remaining notes are on the crystal's structure and ground state.", "The gap in r²SCAN is typically 20 to 30% too narrow, by our tests."], "caution": "The crystal's structure or ground state is in some doubt; see the notes after the results.", "values": {"refractive_index_at_long_wavelengths": 1.79, "electronic_permittivity": 3.22, "refractive_index_at_589_nm": 1.83, "refractive_index_at_589_nm_by_polarisation": {"along a": 1.82, "along b": 1.89, "along c": 1.78}, "birefringence_at_long_wavelengths": 0.102, "birefringence_at_589_nm": 0.107, "abbe_number": 33, "onset_of_direct_absorption_at_1_per_μm_eV": 4.92, "onset_above_band_gap_eV": 0.09, "onset_of_direct_absorption_at_10_per_μm_eV": 5.34, "direct_absorption_at_589_nm_per_μm": 0, "efficiency_of_an_ideal_solar_cell_0.5_μm_thick_by_direct_absorption_percent": 0.0}, "structure": {"cell": {"a": 6.875, "b": 11.176, "c": 6.808}, "sites": [["Ca", "4c", 0, 0.0576, 0.25], ["Se", "8d", 0.1239, 0.3429, 0.0502], ["O", "4c", 0, 0.4242, 0.25], ["O", "8d", 0.1754, 0.0708, 0.5452], ["O", "8d", 0.1968, 0.2197, 0.1639]], "relaxed_in": "r²SCAN", "starting_structure": "a calculated one from the Alexandria database"}, "ground_state": {"method": "r²SCAN", "program": "dft", "energy_above_hull_meV_per_atom": 13, "magnetic_order": "none"}, "notes_on_the_results": {"notes": ["Every transition is moved up by 0.94 eV, which makes the least direct gap 4.83 eV, as in HSE06. That is also its band gap.", "The transition across r²SCAN's least direct gap, at Γ, is forbidden or nearly so: its Kane energy 2|p|²/m is under 0.01 eV. The first transition at that point whose mean Kane energy is 1 eV or more lies 1.02 eV higher.", "Some polarisation reaches 1 per μm at 4.88 eV, and at 5.21 eV all of them do, a spread of 0.33 eV. By axis, it is first reached at 4.88 eV along a, 5.14 eV along b and 5.21 eV along c.", "Up to 12 eV, the mean ε₂, smoothed by 0.1 eV, has 5 peaks, of which the lowest in energy and the most prominent are 3.1 at 5.8 eV, 3.0 at 7.9 eV, 3.3 at 8.7 eV and 3.4 at 9.9 eV.", "The onsets share the error of HSE06's gap. In our tests on crystals other than halides to which it gave 4 to 6 eV, HSE06 missed 14 measured band gaps by 0.4 eV on average, nearly always too narrow, and 28 edges of absorption by as much, either way.", "The remaining notes are on the crystal's structure and ground state.", "The crystal lies 13 meV per atom above another structure of this formula, a measured one (COD 2106897) in space group Pbca."]}, "run_times": {"this_property": ["HSE06 single point with band energies (32 atoms, 18 k-points, bands at 6 k-points): 32 s on 16 vCPUs (AMD EPYC).", "r²SCAN single point with independent-particle optics (32 atoms, 36 k-points, 18-point k-mesh for the optics, 271 bands, k·p interpolation between the k-points): 2.0 min on 4 vCPUs (AMD EPYC).", "r²SCAN single point with independent-particle optics (32 atoms, 36 k-points, 1 k-point for the optics, 79 empty bands): 47 s on 4 vCPUs (AMD EPYC).", "Together these used 20 vCPU-minutes."]}}